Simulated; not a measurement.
{"formula": "AgPSe3F6", "space_group": "C2/m", "property": "one free layer's structure and bands, and the energy to peel it off the crystal", "method": {"name": "r²SCAN+rVV10, with HSE06 for the gap that is marked so", "program": "dft", "known_error": "In our tests its exfoliation energies lay within the wide scatter of measurements for three crystals and 35% under the one measurement for a fourth, the gaps of 11 monolayers were on average a fifth narrower than tunnelling spectra give on a substrate (which itself narrows them), and the ionisation energies of three dichalcogenides were within 0.15 eV of the usual values on a substrate, so that with the narrow gaps their affinities came out 0.4 to 0.6 eV too large, while wide-gap BN's ionisation energy was 1.5 eV too small. Those tests were all without HSE06."}, "notes": ["Here k is in the reciprocal vectors of the layer's cell.", "The layer's values leave out spin–orbit coupling.", "The shortest contact between the crystal's layers is F–F.", "The layer was relaxed with about 14 Å of vacuum between its images, keeping its symmetry, and wasn't tested for distortions or unstable vibrations. Its cell is converged to about 0.3% by its stress, with any steps made between relaxations in fixed cells.", "The space group and the ground state are the bulk crystal's, as are the sizes of the errors in the later notes, though their warnings about the method hold for the layer too.", "The remaining notes are on the crystal's structure and ground state.", "r²SCAN+rVV10 puts Cu's and Ag's filled d levels too high, so such a compound's gap is typically 1 to 2 eV too narrow, and can close."], "caution": "Some of these results are doubtful; see the notes after them.", "structure": {"free_layer": {"layer_group_in_its_standard_setting": "p112/m", "cell": {"a": 5.107, "b": 9.095, "gamma": 92.41}, "columns": ["element", "x", "y", "height_Å"], "atoms": [["Ag", 0.0, 0.0, 0.0], ["Ag", 0.5, 0.5, 0.0], ["P", 0.0, 0.5, -2.596], ["P", 0.0, 0.5, 2.596], ["Se", 0.4047, 0.115, -1.835], ["Se", 0.5953, 0.885, -1.835], ["Se", 0.3651, 0.7746, 0.0], ["Se", 0.6349, 0.2254, 0.0], ["Se", 0.4047, 0.115, 1.835], ["Se", 0.5953, 0.885, 1.835], ["F", 0.1051, 0.3904, -3.68], ["F", 0.8949, 0.6096, -3.68], ["F", 0.2793, 0.5896, -2.522], ["F", 0.7207, 0.4104, -2.522], ["F", 0.1044, 0.3906, -1.39], ["F", 0.8956, 0.6094, -1.39], ["F", 0.1044, 0.3906, 1.39], ["F", 0.8956, 0.6094, 1.39], ["F", 0.2793, 0.5896, 2.522], ["F", 0.7207, 0.4104, 2.522], ["F", 0.1051, 0.3904, 3.68], ["F", 0.8949, 0.6096, 3.68]], "relaxed_in": "r²SCAN+rVV10"}, "bulk_crystal": {"cell": {"a": 9.12, "b": 14.972, "c": 5.209, "beta": 92.09}, "sites": [["Ag", "2a", 0, 0, 0], ["Ag", "2d", 0, 0.5, 0.5], ["P", "4g", 0, 0.3265, 0], ["Se", "4i", 0.2245, 0, 0.6209], ["Se", "8j", 0.1118, 0.1215, 0.3958], ["F", "8j", 0.0899, 0.3288, 0.2727], ["F", "8j", 0.1073, 0.2513, 0.8945], ["F", "8j", 0.1088, 0.4046, 0.8962]], "relaxed_in": "r²SCAN+rVV10", "starting_structure": "a guess, made by putting other elements into another crystal's structure, and relaxing or resizing it with learned potentials"}}, "values": {"exfoliation_energy_meV_per_Å2": 25.9, "exfoliation_energy_meV_per_atom": 56, "layer_band_gap_eV": 1.8, "layer_gap_is_direct": null, "layer_least_direct_gap_eV": 1.83, "layer_least_direct_gap_at": "Γ", "layer_band_gap_hse06_eV": 2.72, "layer_ionisation_energy_eV": 7.21, "layer_electron_affinity_eV": 5.41, "layer_magnetic_order": "none", "layer_thickness_between_outermost_nuclei_Å": 7.36, "layer_strain_when_freed_percent": {"least": -2.0, "greatest": -0.2}, "layer_spacing_in_the_crystal_Å": 7.49, "shortest_contact_between_layers_Å": 2.79}, "ground_state": {"method": "r²SCAN+rVV10", "program": "dft", "energy_above_hull_meV_per_atom": 0, "magnetic_order": "none"}, "notes_on_the_results": {"notes": ["The layer's gap comes out indirect, with its valence top at Γ and its conduction bottom at a point near k = (0.12, −0.29), but by under 0.1 eV, too little for the method to settle.", "In HSE06, by the DFT code, at the same positions and without spin–orbit coupling, the layer's gap is 2.72 eV, direct or nearly so. The crystal's gap in HSE06 is 2.86 eV."]}, "run_times": {"this_property": ["r²SCAN+rVV10 single point, 8 runs (22 atoms): from 9 s to 13 s (both of those: 15 k-points, cell with vacuum) on 16 vCPUs, summing to 88 s.", "r²SCAN+rVV10 relaxation in a fixed cell, 5 runs (22 atoms, 15 k-points, cell with vacuum): from 16 s (5 steps) to 25 s (10 steps) on 16 vCPUs (AMD EPYC), summing to 1.7 min.", "r²SCAN+rVV10 single point with band energies, 2 runs (22 atoms, 15 k-points, cell with vacuum): 19 s (bands at 22 k-points) and 20 s (bands at 29 k-points) on 16 vCPUs (AMD EPYC).", "HSE06 single point with band energies (22 atoms, 6 k-points, bands at 1 k-point, cell with vacuum): 23 s on 32 vCPUs (AMD EPYC).", "HSE06 single point with band energies (22 atoms, 36 k-points, bands at 2 k-points): 35 s on 16 vCPUs (AMD EPYC).", "Together these used 82 vCPU-minutes."]}}